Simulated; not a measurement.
{"formula": "PdPtZn", "space_group": "Cmcm", "property": "electric field gradients and quadrupole couplings", "method": {"name": "r²SCAN", "program": "our DFT code", "known_error": "These runs use's own PAW data, which differ from the ground state's."}, "notes": ["The gradients are for atoms at rest. Vzz is the tensor's principal value of largest size. A coupling is the size of eQVzz/h, for the isotope's tabulated quadrupole moment Q (Stone, IAEA, INDC(NDS)-0833, 2021).", "Spin–orbit coupling is left out, which can move the gradients at and beside Pt. In our tests it moved some heavy elements' by next to nothing, and Bi's in Bi₂Se₃ by over half.", "We haven't compared a gradient at Pt with measurement, so the known error doesn't cover it."], "caution": "Some of these results are doubtful; see the notes after them.", "structure": {"cell": {"a": 4.016, "b": 10.692, "c": 4.011}, "sites": [["Pd", "4c", 0, 0.0932, 0.25], ["Pt", "4c", 0, 0.4067, 0.25], ["Zn", "4c", 0, 0.7505, 0.25]], "relaxed_in": "r²SCAN", "starting_structure": "a calculated one from the Alexandria database"}, "values": {"sites": {"Pd": {"Vzz_1e21_V_per_m2": 1.95, "asymmetry": 0.16, "isotope": "105Pd", "quadrupole_coupling_size_MHz": 31.0, "highest_NQR_line_MHz": 9.26}, "Pt": {"Vzz_1e21_V_per_m2": 5.51, "asymmetry": 0.21, "Vzz_axis": "along b"}, "Zn": {"Vzz_1e21_V_per_m2": -1.61, "asymmetry": 0.01, "isotope": "67Zn", "quadrupole_coupling_size_MHz": 4.75, "highest_NQR_line_MHz": 1.43}}}, "ground_state": {"method": "r²SCAN", "program": "our DFT code", "energy_above_hull_meV_per_atom": 7, "magnetic_order": "none"}, "notes_on_the_results": {"notes": ["By Löwdin's projections in our DFT code, Pt's d orbitals hold 9.25 electrons, and dxy + dx²−y² − (dxz + dyz)/2 − dz² is −0.02, with z along the axis of Vzz. These counts move charge from anions to cations, so they compare only between sites with like neighbours, and to about 0.03 electron. A positive imbalance makes Vzz more positive, but uneven p orbitals, which aren't counted, often outweigh it.", "The gradient at Pd and Pt is what is left of large parts that cancel. In our repeats of gradients over 0.3 × 10²¹ V/m² that passed our other checks, our DFT code's and VASP's sizes differed by over a quarter at 3 of 36 sites of Pd.", "At Pd and Zn, a coarser mesh of k-points may change the gradient by up to a quarter, or by 0.04 × 10²¹ V/m² where it is small."]}, "run_times": {"this_property": ["Our DFT code, r²SCAN single point with electric field gradients (6 atoms, 4,500 k-points): 34 s on 4 vCPUs (Intel Xeon).", "Our DFT code, r²SCAN single point with electric field gradients on a coarser k-mesh as a check (6 atoms, 2,048 k-points): 45 s on 4 vCPUs (Intel Xeon).", "Our DFT code, r²SCAN single point (6 atoms, 972 k-points): 35 s on 4 vCPUs (Intel Xeon).", "Together these used 7.6 vCPU-minutes."]}}